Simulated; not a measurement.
{"kind": "a ferroelectric domain wall in a random alloy", "material": "Ga₀.₈₃₃In₀.₁₆₇N", "phase": "wurtzite (P6₃mc), whose non-polar parent has flat hexagonal layers. That phase is assumed, and needn't be the stable one, nor switch in practice", "condition": "on its own relaxed lattice", "wall": "180° wall on (10-10), the zigzag inversion boundary IDB*", "method": "Plane-wave PAW DFT at 0 K, with no applied field and no zero-point energy, in the DFT code, whose builds are named with the runs below. The main method is r²SCAN+rVV10, on whose forces the structures were relaxed. The periodic cell has 216 sites and two walls, and is 25 Å long. It holds one random arrangement (number 1), with the guests spread evenly over the planes, and its lattice is the single domain's, relaxed in the host's shape. The wall's energy is the mean of four walls, from two cells in which the domains have changed places, so that the alloy's local preference for either domain cancels. One wall was then put at four places, 2.8 Å apart, which climbing elastic bands join, with the wall held flat, so that all the rows of atoms in one plane reverse together. A wall that moves row by row meets lower barriers. The learned potential PET-MAD proposed starts and steps. It relaxed 6 shaken copies of each single domain, 11 of each place of the wall and several starting paths for each band, and DFT tried the lowest. A copy of a single domain in which a row had reversed wasn't counted, though in a rich alloy one can be lower. The values in r²SCAN, PBEsol, LDA and HSE06 are single points on the main method's structures, stretched as each one's lattice of the pure host is, which tend to agree better than separate relaxations would. In a rich alloy the pure host's stretch leaves the other methods under stress. The DFT code's energies are on a shifted 2×2×1 k-mesh, at a cutoff of 540 eV (510 in HSE06). Its search for lower electronic states was on for each of those points, which were closed shells, without spin.", "numerical_checks": "One arrangement in a small cell is only a sample. Along one series of AlScN the wall's energy strayed from a smooth trend by up to about 20%. Barriers hold only for the cell that is named, since in AlN eight lone defects' effects on one changed by 100% of their mean size, on average, in a cell of twice the area.", "series": ["The 180° wall on (10-10), the zigzag inversion boundary IDB*, in GaN alloyed with In, in arrangement 1, changing the share of its Ga that is replaced", "The 180° wall on (10-10), the zigzag inversion boundary IDB*, in GaN with about 17% of its Ga replaced, in arrangement 1, changing the guests"], "lab_check": "No measured barrier or binding energy was found, nor any directly measured wall energy, so those are unchecked. The main method met five of six marks on walls' structure and gap, which were set beforehand. At GaN's (10-10) wall one domain's Ga layers lie 7.5 pm along c from the other's N layers, against a measured 8 ± 1 (7% less), and the wall expands by 4.7 pm, against 0 ± 4, which is the miss (1.7% of the planes' spacing; Labat et al., doi:10.1021/acsnano.5b03857). That plane is lower than (11-20), as is seen. The gap there is unchanged within 0.4%, where luminescence suggests a fall of 0.55% (arXiv:1607.04036). That met its mark only barely, so small changes of a gap shouldn't be trusted. In GaN with 31% Sc, the steps between facing columns are 2% larger for the metals, and 15% smaller for N, than those imaged in a film that its authors modelled at that share (arXiv:2312.08645).", "wall_energy_mJ_per_m2": {"r²SCAN+rVV10": 311, "r²SCAN": 292, "PBEsol": 289, "LDA": 316, "HSE06": 282}, "mean_barrier_of_the_three_steps_in_both_directions_mJ_per_m2": {"r²SCAN+rVV10": 555, "r²SCAN": 549, "PBEsol": 529, "LDA": 564, "HSE06": 552}, "agreement": "The methods agree on the sign of the wall's energy, and span 11% of the largest value. The methods agree on the sign of the mean barrier to one step of the wall, and span 6% of the largest value.", "frame": "The wall lies in the xy plane, with the domain A above it and B below, and a step moves it upwards, so that B grows. From the non-polar parent, A's cations are shifted against its anions towards +x, and B's towards −x, and at a 90° wall both towards +z as well. A row is a line of atoms along x.", "steps": [{"band": 1, "cations_in_the_rows_that_reverse": {"Ga": 10, "In": 2}, "barrier_upwards_and_downwards_eV": {"r²SCAN+rVV10": [3.24, 3.281], "r²SCAN": [3.218, 3.266], "PBEsol": [3.119, 3.156], "LDA": [3.265, 3.302], "HSE06": [3.235, 3.289]}}, {"band": 2, "cations_in_the_rows_that_reverse": {"Ga": 10, "In": 2}, "barrier_upwards_and_downwards_eV": {"r²SCAN+rVV10": [3.652, 3.7], "r²SCAN": [3.633, 3.673], "PBEsol": [3.491, 3.532], "LDA": [3.651, 3.696], "HSE06": [3.65, 3.679]}}, {"band": 3, "cations_in_the_rows_that_reverse": {"Ga": 10, "In": 2}, "barrier_upwards_and_downwards_eV": {"r²SCAN+rVV10": [3.728, 3.632], "r²SCAN": [3.704, 3.613], "PBEsol": [3.555, 3.47], "LDA": [3.72, 3.631], "HSE06": [3.715, 3.629]}}], "in_r²SCAN+rVV10": {"lattice_Å": {"a": 3.236, "c": 5.263}, "shift_between_the_domains_as_a_share_of_the_pure_host's": 1.015, "wall's_area_in_the_cell_Å2": 102.2, "pure_host's_wall_energy_mJ_per_m2": 343, "bonds_and_charges": {"about": "An ion's neighbours are the counter-ions within 1.27 times the mean of its three shortest bonds.", "in_a_single_domain": {"Ga": {"ions_by_number_of_neighbours": {"4": 90}, "shortest_mean_longest_bond_Å": [1.908, 1.954, 2.008], "least_and_most_Bader_charge": [1.65, 1.67]}, "N": {"least_and_most_Bader_charge": [-1.66, -1.61]}, "In": {"ions_by_number_of_neighbours": {"4": 18}, "shortest_mean_longest_bond_Å": [2.087, 2.12, 2.159], "least_and_most_Bader_charge": [1.56, 1.59]}}, "within_2.9_Å_of_the_walls": {"Ga": {"ions_by_number_of_neighbours": {"4": 40}, "shortest_mean_longest_bond_Å": [1.897, 1.948, 2.024], "least_and_most_Bader_charge": [1.65, 1.68]}, "N": {"least_and_most_Bader_charge": [-1.68, -1.64]}, "In": {"ions_by_number_of_neighbours": {"4": 8}, "shortest_mean_longest_bond_Å": [2.083, 2.119, 2.24], "least_and_most_Bader_charge": [1.58, 1.59]}}}}, "gap_on_the_k-mesh,_which_misses_Γ,_in_a_single_domain_and_with_the_walls_eV": {"r²SCAN+rVV10": [2.68, 2.71], "HSE06": [3.46, 3.5]}, "structure_in_r²SCAN+rVV10": {"about": "The atoms within 2.9 Å of the plane where the domains were joined, in Å.", "cell": [[10.527, 0.0, 0.0], [0.0, 9.707, 0.0], [0.082, 1.605, 25.308]], "atoms": ["Ga -0.388 6.411 -1.871", "N 2.930 6.448 -1.779", "Ga -0.365 0.025 -1.893", "N 2.722 -0.014 -1.871", "Ga -0.381 3.261 -1.870", "N 2.916 3.250 -1.887", "Ga 4.876 6.415 -1.815", "N 8.208 6.300 -1.944", "In 4.854 0.023 -1.814", "N 8.224 0.131 -1.942", "Ga 4.878 3.257 -1.870", "N 8.198 3.253 -1.905", "Ga 2.203 8.050 -0.998", "N 0.179 8.072 -0.993", "Ga 2.196 1.659 -1.036", "N 0.220 1.637 -0.995", "Ga 2.297 4.831 -0.947", "N 0.306 4.841 -0.961", "In 7.629 8.077 -0.993", "N 5.461 7.960 -0.863", "Ga 7.577 1.677 -0.997", "N 5.597 1.763 -0.902", "Ga 7.481 4.785 -1.019", "N 5.498 4.827 -0.957", "Ga 0.339 8.081 0.985", "N 2.301 7.985 0.915", "Ga 0.313 1.644 0.972", "N 2.281 1.741 0.886", "Ga 0.406 4.833 1.006", "N 2.387 4.835 1.009", "Ga 5.621 8.074 1.066", "N 7.578 8.203 1.110", "Ga 5.691 1.659 1.027", "N 7.677 1.627 0.954", "Ga 5.570 4.816 1.001", "N 7.537 4.701 0.902", "In 2.979 9.728 1.863", "N -0.260 9.712 1.900", "Ga 3.001 3.221 1.859", "N -0.305 3.249 1.882", "Ga 3.003 6.463 1.850", "N -0.151 6.454 1.897", "Ga 8.284 9.779 1.894", "N 5.093 9.740 1.892", "Ga 8.271 3.212 1.852", "N 4.961 3.218 1.929", "In 8.266 6.393 1.878", "N 4.974 6.445 1.923"]}, "run_times": ["r²SCAN+rVV10 relaxation of the unit cell, with starts or steps proposed by the learned potential PET-MAD, and its Berry phases (4 atoms): 25 s on 8 vCPUs (AMD EPYC).", "r²SCAN+rVV10 relaxations and elastic bands of a clean wall in the DFT code, with starts or steps proposed by the learned potential PET-MAD (36 atoms): 317 s on 8 vCPUs (AMD EPYC).", "r²SCAN+rVV10 single points, with a search for lower electronic states (36 atoms): 57 s on 8 vCPUs (AMD EPYC).", "r²SCAN+rVV10 relaxations of the alloy's two single domains, in the DFT code, with starts or steps proposed by the learned potential PET-MAD (216 atoms): 212 s on 16 vCPUs (AMD EPYC).", "r²SCAN+rVV10 relaxations of the alloy with the wall at one place, in the DFT code, with starts or steps proposed by the learned potential PET-MAD, 5 runs (216 atoms): 166 to 271 s each on 16 vCPUs (AMD EPYC).", "r²SCAN+rVV10 elastic bands of one step of the wall, in the DFT code, with starts or steps proposed by the learned potential PET-MAD, 3 runs (216 atoms): 1,071 to 2,445 s each on 16 vCPUs (AMD EPYC).", "r²SCAN+rVV10 single points, with a search for lower electronic states (216 atoms): 840 s on 16 vCPUs (AMD EPYC).", "r²SCAN relaxation of the unit cell, with starts or steps proposed by the learned potential PET-MAD, and its Berry phases (4 atoms): 25 s on 8 vCPUs (AMD EPYC).", "r²SCAN single points, with a search for lower electronic states (216 atoms): 1,650 s on 16 vCPUs (Intel Xeon).", "PBEsol relaxation of the unit cell, with starts or steps proposed by the learned potential PET-MAD, and its Berry phases (4 atoms): 22 s on 8 vCPUs (AMD EPYC).", "PBEsol single points, with a search for lower electronic states (216 atoms): 646 s on 16 vCPUs (AMD EPYC).", "LDA relaxation of the unit cell, with starts or steps proposed by the learned potential PET-MAD, and its Berry phases (4 atoms): 28 s on 8 vCPUs (AMD EPYC).", "LDA single points, with a search for lower electronic states (216 atoms): 484 s on 16 vCPUs (Intel Xeon).", "HSE06 relaxation of the unit cell, with starts or steps proposed by the learned potential PET-MAD (4 atoms): 28 s on 8 vCPUs (AMD EPYC).", "HSE06 single points, with a search for lower electronic states (216 atoms): 14,909 s on 32 vCPUs (Intel Xeon)."]}